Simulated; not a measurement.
{"formula": "Y2Au2Zn", "space_group": "P4/mbm", "property": "Bader charges", "method": {"name": "r²SCAN, with Bader's analysis of the density", "program": "our DFT code", "known_error": "In our tests on over 100 crystals, our DFT code's and VASP's mean charges of an element differed by 0.01 e in the median, and by about 0.3 e at most, in perchlorates, where our DFT code's match a calculation with all the electrons."}, "notes": ["A Bader charge is not an oxidation state: in a salt it's usually smaller, and in an alloy it also counts how the atoms share the space.", "Our own script averages the atoms' charges, and gives any maximum of the density on a bond between two like atoms of a non-metal or metalloid to those atoms.", "Electrons between the atoms, as in an electride, count as an atom's unless the density has a maximum there.", "The values leave out spin–orbit coupling."], "values": {"mean_charges_e": {"Y": 1.76, "Au": -1.6, "Zn": -0.32}, "mean_basin_volumes_Å3": {"Y": 15.7, "Au": 29.0, "Zn": 23.5}}, "structure": {"cell": {"a": 7.705, "c": 3.802}, "sites": [["Y", "4g", 0.1714, 0.6714, 0], ["Au", "4h", 0.3685, 0.8685, 0.5], ["Zn", "2b", 0, 0, 0.5]], "relaxed_in": "r²SCAN", "starting_structure": "a calculated one from the Alexandria database"}, "ground_state": {"method": "r²SCAN", "program": "our DFT code", "energy_above_hull_meV_per_atom": 97, "magnetic_order": "none"}, "run_times": {"this_property": ["Our DFT code, r²SCAN single point with Bader charges (10 atoms, 400 k-points): 29 s on 4 vCPUs (AMD EPYC)."]}}